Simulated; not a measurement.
{"formula": "BaBiAs2", "space_group": "C2/m", "property": "Bader charges", "method": {"name": "r²SCAN+rVV10, with Bader's analysis of the density", "program": "our DFT code", "known_error": "In our tests on over 100 crystals, our DFT code's and VASP's mean charges of an element differed by 0.01 e in the median, and by about 0.3 e at most, in perchlorates, where our DFT code's match a calculation with all the electrons."}, "notes": ["A Bader charge is not an oxidation state: in a salt it's usually smaller, and in an alloy it also counts how the atoms share the space.", "Our own script averages the atoms' charges, and gives any maximum of the density on a bond between two like atoms of a non-metal or metalloid to those atoms.", "Electrons between the atoms, as in an electride, count as an atom's unless the density has a maximum there.", "The values leave out spin–orbit coupling."], "values": {"mean_charges_e": {"Ba": 1.32, "Bi": 0.13, "As": -0.73}, "mean_basin_volumes_Å3": {"Ba": 28.1, "Bi": 31.8, "As": 31.1}}, "structure": {"cell": {"a": 10.318, "b": 8.062, "c": 6.327, "beta": 111.97}, "sites": [["Ba", "4i", 0.1497, 0, 0.3146], ["Bi", "4i", 0.4911, 0, 0.7602], ["As", "8j", 0.1559, 0.2221, 0.8153]], "relaxed_in": "r²SCAN+rVV10", "starting_structure": "a calculated one, made by putting other elements into a structure from the Materials Project or the Crystallography Open Database and relaxing it with the learned potential PET-OMat"}, "ground_state": {"method": "r²SCAN+rVV10", "program": "our DFT code", "energy_above_hull_meV_per_atom": 29, "magnetic_order": "none"}, "run_times": {"this_property": ["Our DFT code, r²SCAN+rVV10 single point with Bader charges (8 atoms, 384 k-points): 16 s on 16 vCPUs (AMD EPYC)."]}}